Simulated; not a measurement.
{"formula": "Li2PuPN", "space_group": "I4/mcm", "property": "magnetic ordering temperature, exchange couplings and magnons", "method": {"name": "r²SCAN fit to collinear orders' energies, with a classical Monte Carlo", "program": "The DFT code and UppASD 6.0.2", "known_error": "Our tests had too few crystals with such spins to give its error."}, "notes": ["These values belong to the calculated collinear order, which may well not be the real one, and another order would have others.", "The couplings are from the energies of collinear orders, with the relaxed crystal held. 13 runs were made, in cells of up to 20 atoms. The k-meshes have 64 to 125 points. The order's distortion, which is averaged out of the structure, is left out of these runs too. It lowers the calculated order, so the model can understate that order's stability and its ordering temperature.", "The Curie–Weiss temperature is much rougher than an ordering temperature, and can have the wrong sign where couplings compete.", "With the same couplings, quantum spins S would have mean-field and Curie–Weiss temperatures (S + 1)/S times as large as these classical ones.", "The remaining notes are on the crystal's structure and ground state.", "A partly filled 5f shell has several states in r²SCAN, and a calculation can end in one that is up to 0.1 eV per atom above the lowest, with another gap and another ranking of the magnetic orders.", "r²SCAN puts the filled 5f levels of plutonium too high and the empty ones too low, so the real gap may be much wider than r²SCAN's.", "The ground state's two gaps alone don't show whether spin–orbit coupling has inverted the bands.", "With spin–orbit coupling a gap in r²SCAN is usually too narrow, unless the bands are inverted, so it needn't be nearer the real one than the gap without.", "r²SCAN can choose the wrong magnetic order, or give one to a crystal that really has none."], "caution": "Some of these results are doubtful; see the notes after them.", "structure": {"cell": {"a": 5.826, "c": 8.768}, "sites": [["Li", "8h", 0.167, 0.667, 0], ["Pu", "4a", 0, 0, 0.25], ["P", "4b", 0, 0.5, 0.25], ["N", "4c", 0, 0, 0]], "relaxed_in": "r²SCAN", "starting_structure": "a calculated one from the Alexandria database"}, "values": {"neel_temperature_K": null}, "ground_state": {"method": "r²SCAN", "program": "dft", "energy_above_hull_meV_per_atom": 43, "magnetic_order": "antiferromagnetic"}, "notes_on_the_results": {"notes": ["The fit is too poor for any of the figures below to be given as a value. Such a misfit comes from couplings of more than two spins, from orbitals that are filled differently in different orders, or from longer couplings than could be fitted.", "They are fitted to E = −Σ J e·e over pairs of unit vectors, so a positive J favours parallel spins. There are 6 couplings, out to 8.2 Å, which take in those of longer bonds. Of the couplings, 2 are too small to tell from none, and taken as none. The fit misses the energies by 14 meV per spin, where those energies span 100 meV per spin. The spins are Pu 4.0 μB, by the orders' net moments. Spin–orbit coupling is left out, and the functional describes the f moments of Pu badly, so what follows may be far from the truth.", "The chief couplings in meV, each with the first atom's number of such neighbours and how their spins lie: Pu–Pu +6.7 (4 at 4.12 Å, half opposed), −17.7 (2 at 4.38 Å, opposed), −3.2 (8 at 7.29 Å, parallel), −13.7 (4 at 8.24 Å, parallel).", "All of one atom's couplings add up to: Pu −45.0 meV. In such a sum each counts as positive where it favours this order. In the model, parallel spins lie 22 meV per spin above this order, with the structure held.", "Cooled in UppASD, the model ends in a spiral or canted state, 69 meV per spin below this order. In that state the Pu–Pu pairs at 7.29 Å that are parallel in this order have a mean cosine of −0.04, and the Pu–Pu pairs at 8.24 Å that are parallel in this order have a mean cosine of −0.92.", "In a classical Monte Carlo (UppASD) the cooled state orders at 244 K, against 349 K in mean field. That state isn't the collinear order that was calculated. The Curie–Weiss temperature is −343 K for these classical spins.", "The remaining notes are on the crystal's structure and ground state.", "The ground state's moments on plutonium are the spins alone, without the orbital moments that spin–orbit coupling brings. The real moments on plutonium, and their order, may be quite different, or they may vanish.", "In its magnetic order, a distortion strains the crystal by up to 0.7% and shifts atoms by up to 0.01 Å, which is averaged out in the structure that is given."]}, "run_times": {"this_property": ["r²SCAN single point, 10 runs (spin-polarised): from 16 s (10 atoms, 5×5×5 k-mesh) to 58 s (20 atoms, 72 k-points) on 4 vCPUs (AMD EPYC), summing to 5.2 min.", "r²SCAN single point, 3 runs (20 atoms, 64 k-points, spin-polarised): 18 to 37 s each on 16 vCPUs (AMD EPYC), summing to 77 s.", "UppASD, classical Heisenberg Monte Carlo temperature scan with the model's ground state (4 spins and 36 couplings per cell, supercells of some thousands of spins): 31 s on 16 vCPUs (Intel Xeon).", "Together these used 50 vCPU-minutes."]}}